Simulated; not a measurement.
{"formula": "Au4I3Cl", "space_group": "Cmm2", "property": "electric field gradients and quadrupole couplings", "method": {"name": "r²SCAN+rVV10", "program": "dft", "known_error": "These runs use's own PAW data, which differ from the ground state's."}, "notes": ["The gradients are for atoms at rest. Vzz is the tensor's principal value of largest size. A coupling is the size of eQVzz/h, for the isotope's tabulated quadrupole moment Q (Stone, IAEA, INDC(NDS)-0833, 2021). A site's number counts its element's sites in the structure's order.", "Spin–orbit coupling is left out, which can move the gradients at and beside Au and I. In our tests it moved some heavy elements' by next to nothing, and Bi's in Bi₂Se₃ by over half.", "The remaining notes are on the crystal's structure and ground state.", "In our tests on compounds of Rh, Ir, Pd, Pt or Au with oxygen or a halogen, the gap in r²SCAN+rVV10 was typically 30 to 50% narrower than HSE06's, which may itself be too wide.", "With spin–orbit coupling a gap in r²SCAN+rVV10 is usually too narrow, so it needn't be nearer the real one than the gap without."], "caution": "Some of these results are doubtful; see the notes after them.", "values": {"sites": {"Au1": {"Vzz_1e21_V_per_m2": -26.6, "asymmetry": 0.26, "Vzz_axis": "towards a neighbouring I", "isotope": "197Au", "quadrupole_coupling_size_MHz": 352, "highest_NQR_line_MHz": 178}, "Au2": {"Vzz_1e21_V_per_m2": -26.7, "asymmetry": 0.44, "Vzz_axis": "along its bonds to Cl and I", "isotope": "197Au", "quadrupole_coupling_size_MHz": 353, "highest_NQR_line_MHz": 182}, "I1": {"Vzz_1e21_V_per_m2": -60.6, "asymmetry": 0.72, "isotope": "127I", "quadrupole_coupling_size_MHz": 1008, "highest_NQR_line_MHz": 279}, "I2": {"Vzz_1e21_V_per_m2": -61.9, "asymmetry": 0.66, "isotope": "127I", "quadrupole_coupling_size_MHz": 1029, "highest_NQR_line_MHz": 288}, "I3": {"Vzz_1e21_V_per_m2": -56.1, "asymmetry": 0.82, "isotope": "127I", "quadrupole_coupling_size_MHz": 934, "highest_NQR_line_MHz": 255}, "Cl": {"Vzz_1e21_V_per_m2": -17.5, "asymmetry": 0.37, "isotope": "35Cl", "quadrupole_coupling_size_MHz": 34.6, "highest_NQR_line_MHz": 17.7}}}, "structure": {"cell": {"a": 5.953, "b": 6.054, "c": 13.332}, "sites": [["Au", "4d", 0.2517, 0, 0], ["Au", "4e", 0, 0.2519, 0.4733], ["I", "2a", 0, 0, 0.1615], ["I", "2a", 0, 0, 0.6309], ["I", "2b", 0, 0.5, 0.8364], ["Cl", "2b", 0, 0.5, 0.3353]], "relaxed_in": "r²SCAN+rVV10", "starting_structure": "a calculated one from the Open Quantum Materials Database"}, "ground_state": {"method": "r²SCAN+rVV10", "program": "dft", "energy_above_hull_meV_per_atom": 15, "magnetic_order": "none"}, "notes_on_the_results": {"notes": ["By Löwdin's projections in the DFT code, Au1's d orbitals hold 9.79 electrons, and dxy + dx²−y² − (dxz + dyz)/2 − dz² is +0.13, with z along the axis of Vzz; Au2's d orbitals hold 9.75 electrons, and dxy + dx²−y² − (dxz + dyz)/2 − dz² is +0.17, with z along the axis of Vzz. These counts move charge from anions to cations, so they compare only between sites with like neighbours, and to about 0.03 electron. A positive imbalance makes Vzz more positive, but uneven p orbitals, which aren't counted, often outweigh it.", "The gradient at Au1 and Au2 is less sure than the known error says. Those of linear gold(I) were 11 to 38% too small, and those of square-planar gold(III) up to 1.9 mm/s off, most of all where the measured one is near zero.", "Where the asymmetry is near 1, Vzz's sign and axis say little."]}, "run_times": {"this_property": ["r²SCAN+rVV10 single point with electric field gradients (8 atoms, 216 k-points): 44 s on 4 vCPUs (Intel Xeon).", "r²SCAN+rVV10 single point (8 atoms, 216 k-points): 63 s on 4 vCPUs (Intel Xeon).", "Together these used 7.1 vCPU-minutes."]}}